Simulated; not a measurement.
{"material": "amorphous La₂Si₂O₇ on SiGe", "family": "amorphous insulators on silicon, germanium and other cubic channels", "design": {"channel": "SiGe", "host": "Si", "guest": "La", "share": 0.5, "nitrogen": 0}, "what": "one periodic stack of amorphous La₂Si₂O₇ and SiGe(001), with two interfaces", "formula": "La22Ge44O93Si66", "method": "A stack is periodic, with two abrupt interfaces on SiGe(001), and has no native oxide, interlayer, hydrogen or fixed charge. The insulator has just enough extra anions to take the electrons of the faces' cut bonds. The channel is an unstrained, ordered cell of eight atoms, and not a random alloy. The insulator was melted and quenched between the faces by the learned potential PET-MAD, with every mass set to 25 u, under restraints that keep the channel whole, its back bonds free of anions, the anions apart and the film unpolarised. Then r²SCAN relaxed it for up to about eight steps at one k-point, with the channel's inner planes held, and lined up the two sides by the potentials at their atoms. The insulator's edges are medians over 6 cells of the glass alone, which PET-MAD quenched and r²SCAN relaxed. They are from PBE0 with 1/ε∞ of exact exchange, in one snapshot of PET-MAD's zero-point and 300 K vibrations. The channel's edges are HSE06's at r²SCAN's lattice, with the valence edge raised as spin–orbit coupling raises r²SCAN's. The code is our DFT code, but for the channel's lattice and spin–orbit shift and the glass's ε∞, which are VASP's.", "check_against_measurements": {"summary": "This method failed its check, against internal photoemission from one group on 12 channels and photoemission from seven groups on silicon. Between channels, a change in the insulator's conduction edge over the channel's valence edge was 0.68 eV off (root mean square), where 0.5 was allowed and predicting no change gives 0.70. A change of insulator was 0.69 eV off for electrons, against 0.64, and 0.87 for holes, against 0.92. Without silica, both were about twice as far off as predicting no change. Against internal photoemission, the conduction edges of insulators other than silica lay 0.5 eV too low on silicon, on average, and 0.5 eV too high on germanium. Barriers for holes were 0.7 eV too high on average, and Al₂O₃'s and HfO₂'s on silicon 0.9 to 2.3 eV too high. Nine of the alloy channels weren't compared, SiGe among them. The channel's gap, which the barrier for electrons subtracts, is unchecked, as are the density, the permittivity and the bonds.", "properties": {}}, "caveats": ["The potential feels no long-range field, and it sets where the ions near the interface end up, and so the interface's dipole. Melting eight pairs again in r²SCAN moved their mean barriers by up to 0.7 eV, and the standard errors leave that out.", "A stack has a gap if r²SCAN gives it over 0.3 eV at its one k-point. The others are averaged in, and the mean is unsound if they are the majority.", "By our own rule, a cell is partly crystallised if its cations' strongest Bragg peak is over half a perfect crystal's. Glassy ones have 0.15 to 0.4 of it, and some lie between.", "The hybrid's gaps of these glasses can miss those of real films by about 2 eV either way. Silica's is 9.9 eV against a measured 8.9 (Afanas'ev and Stesmans, 2000)."], "this_stack": {"electron_barrier_ev": 2.572, "hole_barrier_ev": 3.3, "r2scan_gap_at_one_k_point_ev": 1.118}, "mean_of_all_stacks": {"electron_barrier_ev": 2.935, "hole_barrier_ev": 2.938, "percent_with_a_gap": 80.0}, "partly_crystallised": false, "strongest_bragg_peak_of_the_cations": 0.155, "mean_atom_of_the_channel_faces": {"bonds_to_insulator_anions": 2.0, "bonds_to_insulator_cations": 0.0, "bonds_along_the_face": 0.0, "share_with_under_four_bonds": 0.062}, "largest_force_left_ev_angstrom": 0.239, "quench_ps": 13.8, "structure_from_learned_potential": {"lattice_angstrom": [[11.106, 0.0, 0.0], [0.0, 11.106, 0.0], [0.0, 0.0, 32.457]], "sites_fractional": [["Si", 0.9876, 0.9744, 0.4242], ["Ge", 0.2833, 0.2881, 0.4268], ["Si", 0.0398, 0.5094, 0.4266], ["Ge", 0.2429, 0.7329, 0.4173], ["Si", 0.5297, 0.0247, 0.4349], ["Ge", 0.7417, 0.2406, 0.4318], ["Si", 0.4868, 0.5085, 0.4245], ["Ge", 0.7828, 0.7615, 0.4287], ["Si", 0.1303, 0.3734, 0.3812], ["Ge", 0.3911, 0.1254, 0.3889], ["Si", 0.1206, 0.8744, 0.3806], ["Ge", 0.3853, 0.6244, 0.376], ["Si", 0.6233, 0.3803, 0.3886], ["Ge", 0.8804, 0.1261, 0.3864], ["Si", 0.6255, 0.8775, 0.3902], ["Ge", 0.8898, 0.6161, 0.3865], ["Si", 0.0033, 0.2476, 0.3422], ["Ge", 0.2524, 0.007, 0.3439], ["Si", 0.0015, 0.7461, 0.3409], ["Ge", 0.2476, 0.5008, 0.3386], ["Si", 0.5069, 0.2531, 0.3437], ["Ge", 0.7474, 0.0013, 0.344], ["Si", 0.512, 0.7585, 0.3419], ["Ge", 0.7486, 0.5006, 0.3443], ["Si", 0.1223, 0.125, 0.2994], ["Ge", 0.3778, 0.375, 0.2994], ["Si", 0.1223, 0.625, 0.2994], ["Ge", 0.3778, 0.875, 0.2994], ["Si", 0.6223, 0.125, 0.2994], ["Ge", 0.8778, 0.375, 0.2994], ["Si", 0.6223, 0.625, 0.2994], ["Ge", 0.8778, 0.875, 0.2994], ["Si", 0.0027, 0.0, 0.2566], ["Ge", 0.2472, 0.25, 0.2566], ["Si", 0.0027, 0.5, 0.2566], ["Ge", 0.2472, 0.75, 0.2566], ["Si", 0.5027, 0.0, 0.2566], ["Ge", 0.7472, 0.25, 0.2566], ["Si", 0.5027, 0.5, 0.2566], ["Ge", 0.7472, 0.75, 0.2566], ["Si", 0.1223, 0.375, 0.2139], ["Ge", 0.3778, 0.125, 0.2139], ["Si", 0.1223, 0.875, 0.2139], ["Ge", 0.3778, 0.625, 0.2139], ["Si", 0.6223, 0.375, 0.2139], ["Ge", 0.8778, 0.125, 0.2139], ["Si", 0.6223, 0.875, 0.2139], ["Ge", 0.8778, 0.625, 0.2139], ["Si", 0.0027, 0.25, 0.1711], ["Ge", 0.2472, 0.0, 0.1711], ["Si", 0.0027, 0.75, 0.1711], ["Ge", 0.2472, 0.5, 0.1711], ["Si", 0.5027, 0.25, 0.1711], ["Ge", 0.7472, 0.0, 0.1711], ["Si", 0.5027, 0.75, 0.1711], ["Ge", 0.7472, 0.5, 0.1711], ["Si", 0.1223, 0.125, 0.1283], ["Ge", 0.3778, 0.375, 0.1283], ["Si", 0.1223, 0.625, 0.1283], ["Ge", 0.3778, 0.875, 0.1283], ["Si", 0.6223, 0.125, 0.1283], ["Ge", 0.8778, 0.375, 0.1283], ["Si", 0.6223, 0.625, 0.1283], ["Ge", 0.8778, 0.875, 0.1283], ["Si", 0.0096, 0.9983, 0.0852], ["Ge", 0.2517, 0.2468, 0.0844], ["Si", 0.0011, 0.5071, 0.0861], ["Ge", 0.2417, 0.7491, 0.081], ["Si", 0.5046, 0.9968, 0.0863], ["Ge", 0.7476, 0.2498, 0.0862], ["Si", 0.5046, 0.4985, 0.0823], ["Ge", 0.7507, 0.7436, 0.0866], ["Si", 0.1187, 0.3773, 0.0466], ["Ge", 0.4014, 0.1312, 0.0422], ["Si", 0.1189, 0.8866, 0.0348], ["Ge", 0.3725, 0.6171, 0.0382], ["Si", 0.6329, 0.3715, 0.0392], ["Ge", 0.8919, 0.1334, 0.0467], ["Si", 0.6298, 0.8715, 0.0453], ["Ge", 0.8818, 0.6318, 0.0409], ["Si", 0.9812, 0.2814, 0.0045], ["Ge", 0.2803, 0.0077, 0.9968], ["Si", 0.963, 0.7904, 0.9942], ["Ge", 0.2463, 0.4729, 0.9977], ["Si", 0.5613, 0.2072, 0.9955], ["Ge", 0.762, 0.0027, 0.0111], ["Si", 0.4423, 0.7604, 0.9889], ["Ge", 0.7654, 0.4885, 0.9961], ["O", 0.0018, 0.96, 0.6288], ["O", 0.1626, 0.7847, 0.8761], ["O", 0.3292, 0.838, 0.5477], ["La", 0.1529, 0.5685, 0.8928], ["Si", 0.0119, 0.6573, 0.5685], ["O", 0.6086, 0.5882, 0.8974], ["O", 0.4659, 0.7662, 0.8699], ["O", 0.548, 0.2058, 0.5926], ["O", 0.0242, 0.3061, 0.7563], ["O", 0.7443, 0.3575, 0.8825], ["O", 0.0615, 0.029, 0.4626], ["La", 0.2375, 0.5015, 0.5024], ["O", 0.5252, 0.6087, 0.4569], ["O", 0.2241, 0.2838, 0.4776], ["Si", 0.066, 0.4134, 0.5839], ["Si", 0.6844, 0.9667, 0.5644], ["Si", 0.9211, 0.377, 0.7811], ["O", 0.6764, 0.8609, 0.8976], ["Si", 0.4354, 0.3322, 0.7568], ["O", 0.5492, 0.9266, 0.5776], ["O", 0.655, 0.8419, 0.8185], ["O", 0.8398, 0.4834, 0.6897], ["O", 0.1038, 0.9336, 0.8199], ["O", 0.1175, 0.6695, 0.5329], ["Si", 0.8728, 0.0252, 0.6276], ["Si", 0.5123, 0.5186, 0.785], ["La", 0.0197, 0.2303, 0.4889], ["O", 0.0546, 0.2251, 0.9652], ["O", 0.9172, 0.8279, 0.8557], ["O", 0.4352, 0.5792, 0.5421], ["Si", 0.784, 0.1694, 0.7886], ["Si", 0.9095, 0.5863, 0.7168], ["O", 0.4702, 0.9762, 0.4766], ["O", 0.9584, 0.9534, 0.7316], ["Si", 0.7664, 0.734, 0.527], ["Si", 0.3126, 0.8788, 0.7459], ["O", 0.3804, 0.5446, 0.8857], ["Si", 0.4745, 0.6459, 0.8994], ["O", 0.9192, 0.5152, 0.7652], ["O", 0.0548, 0.3612, 0.6295], ["O", 0.4743, 0.3141, 0.6631], ["La", 0.5038, 0.8638, 0.6552], ["O", 0.7955, 0.3047, 0.7695], ["O", 0.6305, 0.5481, 0.8106], ["Si", 0.0131, 0.2328, 0.9174], ["O", 0.3636, 0.8791, 0.9784], ["O", 0.6249, 0.459, 0.587], ["Si", 0.5533, 0.5777, 0.5733], ["O", 0.7515, 0.0838, 0.7481], ["O", 0.2958, 0.3404, 0.9683], ["O", 0.6379, 0.6973, 0.6789], ["O", 0.8885, 0.1555, 0.6057], ["O", 0.925, 0.3908, 0.8303], ["O", 0.3113, 0.1104, 0.6197], ["O", 0.811, 0.2731, 0.4788], ["La", 0.8098, 0.6687, 0.8152], ["O", 0.5047, 0.9874, 0.8549], ["O", 0.8927, 0.8749, 0.4419], ["O", 0.8478, 0.8868, 0.9809], ["La", 0.4022, 0.072, 0.5595], ["La", 0.2882, 0.6768, 0.5963], ["O", 0.9074, 0.1402, 0.9086], ["Si", 0.5765, 0.8613, 0.861], ["O", 0.3443, 0.9196, 0.7932], ["La", 0.7377, 0.2772, 0.5701], ["O", 0.9775, 0.7229, 0.9506], ["O", 0.3017, 0.8075, 0.6484], ["O", 0.8757, 0.3669, 0.9872], ["La", 0.0947, 0.8129, 0.6801], ["O", 0.728, 0.8881, 0.7101], ["La", 0.549, 0.3898, 0.8743], ["O", 0.702, 0.0945, 0.5435], ["O", 0.7216, 0.8724, 0.5272], ["O", 0.1993, 0.4635, 0.5718], ["O", 0.7673, 0.9455, 0.606], ["O", 0.0747, 0.7103, 0.6092], ["O", 0.2975, 0.0975, 0.948], ["O", 0.7661, 0.6957, 0.4788], ["La", 0.934, 0.2858, 0.6815], ["O", 0.2503, 0.1623, 0.8237], ["O", 0.1819, 0.5546, 0.958], ["O", 0.9663, 0.5183, 0.5736], ["La", 0.615, 0.4794, 0.6666], ["Si", 0.8712, 0.4209, 0.8763], ["La", 0.1138, 0.1399, 0.6059], ["Si", 0.3516, 0.2341, 0.9414], ["O", 0.0293, 0.4444, 0.4707], ["O", 0.5328, 0.4429, 0.7397], ["O", 0.0551, 0.6832, 0.8136], ["O", 0.6781, 0.1432, 0.8207], ["O", 0.2286, 0.9852, 0.7249], ["O", 0.1083, 0.176, 0.6822], ["Si", 0.7577, 0.748, 0.6993], ["Si", 0.0589, 0.8077, 0.8408], ["O", 0.5372, 0.0827, 0.6636], ["O", 0.0344, 0.3, 0.5535], ["O", 0.8339, 0.067, 0.6745], ["O", 0.9068, 0.1174, 0.808], ["O", 0.4992, 0.2429, 0.9501], ["Si", 0.2283, 0.266, 0.8582], ["La", 0.3202, 0.1696, 0.6895], ["O", 0.3792, 0.419, 0.4428], ["O", 0.6293, 0.1277, 0.4431], ["O", 0.1462, 0.6099, 0.4362], ["O", 0.6538, 0.6627, 0.5481], ["La", 0.541, 0.0104, 0.7795], ["La", 0.1551, 0.8822, 0.5129], ["Si", 0.8276, 0.9941, 0.7179], ["O", 0.6995, 0.2803, 0.6473], ["O", 0.7992, 0.6757, 0.7414], ["La", 0.8134, 0.0173, 0.8679], ["O", 0.8707, 0.5676, 0.8798], ["O", 0.6595, 0.1033, 0.9823], ["O", 0.4005, 0.6058, 0.7806], ["La", 0.7762, 0.6986, 0.9314], ["O", 0.3497, 0.2619, 0.8908], ["O", 0.2364, 0.7567, 0.7386], ["La", 0.097, 0.0955, 0.7712], ["Si", 0.5644, 0.2127, 0.6429], ["O", 0.1275, 0.2011, 0.8882], ["O", 0.4604, 0.3829, 0.8051], ["O", 0.2918, 0.7731, 0.4673], ["La", 0.4826, 0.7743, 0.5022], ["O", 0.0542, 0.6096, 0.7121], ["O", 0.9799, 0.3742, 0.9065], ["O", 0.8842, 0.7199, 0.6767], ["O", 0.5797, 0.7987, 0.0032], ["O", 0.4459, 0.8916, 0.7243], ["La", 0.1974, 0.5647, 0.7678], ["O", 0.5016, 0.6403, 0.6151], ["O", 0.4552, 0.6902, 0.9461], ["O", 0.471, 0.1943, 0.7499], ["La", 0.2884, 0.9613, 0.861], ["O", 0.3032, 0.3601, 0.7395], ["O", 0.8943, 0.7281, 0.55], ["O", 0.197, 0.401, 0.845], ["O", 0.1883, 0.0628, 0.5421]]}, "structure_after_r2scan": {"lattice_angstrom": [[11.106, 0.0, 0.0], [0.0, 11.106, 0.0], [0.0, 0.0, 32.457]], "sites_fractional": [["Si", 0.9755, 0.9769, 0.4206], ["Ge", 0.2749, 0.2885, 0.4291], ["Si", 0.0287, 0.508, 0.4254], ["Ge", 0.2277, 0.7325, 0.4169], ["Si", 0.5168, 0.027, 0.4338], ["Ge", 0.7293, 0.2384, 0.4323], ["Si", 0.4753, 0.5122, 0.4271], ["Ge", 0.775, 0.7664, 0.4295], ["Si", 0.1246, 0.372, 0.3818], ["Ge", 0.3823, 0.1302, 0.3887], ["Si", 0.1124, 0.8747, 0.3792], ["Ge", 0.3773, 0.6269, 0.3774], ["Si", 0.616, 0.3828, 0.3906], ["Ge", 0.8682, 0.1292, 0.385], ["Si", 0.6181, 0.8776, 0.391], ["Ge", 0.8794, 0.6187, 0.3874], ["Si", 0.0003, 0.2459, 0.3419], ["Ge", 0.2496, 0.0054, 0.3433], ["Si", 0.9967, 0.7422, 0.3405], ["Ge", 0.2446, 0.4984, 0.339], ["Si", 0.5041, 0.2541, 0.3439], ["Ge", 0.7419, 0.9974, 0.3433], ["Si", 0.5081, 0.7561, 0.342], ["Ge", 0.7442, 0.498, 0.3444], ["Si", 0.1223, 0.125, 0.2994], ["Ge", 0.3778, 0.375, 0.2994], ["Si", 0.1223, 0.625, 0.2994], ["Ge", 0.3778, 0.875, 0.2994], ["Si", 0.6223, 0.125, 0.2994], ["Ge", 0.8778, 0.375, 0.2994], ["Si", 0.6223, 0.625, 0.2994], ["Ge", 0.8778, 0.875, 0.2994], ["Si", 0.0027, 0.0, 0.2566], ["Ge", 0.2472, 0.25, 0.2566], ["Si", 0.0027, 0.5, 0.2566], ["Ge", 0.2472, 0.75, 0.2566], ["Si", 0.5027, 0.0, 0.2566], ["Ge", 0.7472, 0.25, 0.2566], ["Si", 0.5027, 0.5, 0.2566], ["Ge", 0.7472, 0.75, 0.2566], ["Si", 0.1223, 0.375, 0.2139], ["Ge", 0.3778, 0.125, 0.2139], ["Si", 0.1223, 0.875, 0.2139], ["Ge", 0.3778, 0.625, 0.2139], ["Si", 0.6223, 0.375, 0.2139], ["Ge", 0.8778, 0.125, 0.2139], ["Si", 0.6223, 0.875, 0.2139], ["Ge", 0.8778, 0.625, 0.2139], ["Si", 0.0027, 0.25, 0.1711], ["Ge", 0.2472, 0.0, 0.1711], ["Si", 0.0027, 0.75, 0.1711], ["Ge", 0.2472, 0.5, 0.1711], ["Si", 0.5027, 0.25, 0.1711], ["Ge", 0.7472, 0.0, 0.1711], ["Si", 0.5027, 0.75, 0.1711], ["Ge", 0.7472, 0.5, 0.1711], ["Si", 0.1223, 0.125, 0.1283], ["Ge", 0.3778, 0.375, 0.1283], ["Si", 0.1223, 0.625, 0.1283], ["Ge", 0.3778, 0.875, 0.1283], ["Si", 0.6223, 0.125, 0.1283], ["Ge", 0.8778, 0.375, 0.1283], ["Si", 0.6223, 0.625, 0.1283], ["Ge", 0.8778, 0.875, 0.1283], ["Si", 0.0109, 0.9975, 0.0856], ["Ge", 0.2519, 0.2451, 0.0847], ["Si", 0.0006, 0.5072, 0.0863], ["Ge", 0.2449, 0.7452, 0.0805], ["Si", 0.5031, 0.9985, 0.0878], ["Ge", 0.7453, 0.2515, 0.0864], ["Si", 0.5052, 0.4963, 0.0824], ["Ge", 0.7512, 0.7431, 0.0877], ["Si", 0.1196, 0.3766, 0.0473], ["Ge", 0.3982, 0.1259, 0.0418], ["Si", 0.1197, 0.881, 0.0353], ["Ge", 0.3766, 0.6121, 0.0369], ["Si", 0.6315, 0.373, 0.0386], ["Ge", 0.8932, 0.1357, 0.0486], ["Si", 0.6316, 0.8762, 0.0493], ["Ge", 0.8757, 0.6277, 0.0413], ["Si", 0.9776, 0.2838, 0.0065], ["Ge", 0.2854, 0.9906, 0.9973], ["Si", 0.9602, 0.7853, 0.9971], ["Ge", 0.2471, 0.4667, 0.9983], ["Si", 0.5556, 0.2061, 0.9967], ["Ge", 0.7618, 0.0056, 0.0145], ["Si", 0.4555, 0.7523, 0.988], ["Ge", 0.7595, 0.4921, 0.9934], ["O", 0.9425, 0.9587, 0.6281], ["O", 0.1211, 0.7853, 0.8736], ["O", 0.2821, 0.8515, 0.5472], ["La", 0.105, 0.5752, 0.8994], ["Si", 0.9699, 0.6647, 0.5692], ["O", 0.6375, 0.6282, 0.8845], ["O", 0.4449, 0.762, 0.8753], ["O", 0.5017, 0.214, 0.5877], ["O", 0.9561, 0.2975, 0.7507], ["O", 0.7303, 0.3632, 0.8763], ["O", 0.0541, 0.0372, 0.457], ["La", 0.2187, 0.5026, 0.5017], ["O", 0.5051, 0.6127, 0.4606], ["O", 0.2192, 0.2807, 0.4807], ["Si", 0.0096, 0.414, 0.5793], ["Si", 0.6366, 0.9723, 0.5613], ["Si", 0.8759, 0.3811, 0.7802], ["O", 0.6392, 0.8941, 0.9003], ["Si", 0.376, 0.326, 0.7551], ["O", 0.4983, 0.9364, 0.5712], ["O", 0.6197, 0.8511, 0.822], ["O", 0.7848, 0.4905, 0.6906], ["O", 0.028, 0.9537, 0.8293], ["O", 0.0796, 0.6803, 0.5355], ["Si", 0.8132, 0.0238, 0.6281], ["Si", 0.4457, 0.5152, 0.7842], ["La", 0.0069, 0.2276, 0.4887], ["O", 0.0414, 0.2188, 0.9672], ["O", 0.8706, 0.8147, 0.8666], ["O", 0.3953, 0.5876, 0.5424], ["Si", 0.7278, 0.1857, 0.791], ["Si", 0.8523, 0.5955, 0.7173], ["O", 0.448, 0.9815, 0.4745], ["O", 0.905, 0.9704, 0.7353], ["Si", 0.7321, 0.7398, 0.5267], ["Si", 0.2563, 0.8959, 0.7437], ["O", 0.425, 0.5201, 0.8931], ["Si", 0.4974, 0.6423, 0.8988], ["O", 0.8788, 0.5197, 0.765], ["O", 0.9982, 0.369, 0.6261], ["O", 0.4243, 0.322, 0.6588], ["La", 0.4555, 0.8747, 0.6532], ["O", 0.7375, 0.3277, 0.7788], ["O", 0.5674, 0.5395, 0.8092], ["Si", 0.9934, 0.2177, 0.9199], ["O", 0.3619, 0.8595, 0.9759], ["O", 0.5817, 0.4659, 0.5872], ["Si", 0.5155, 0.5865, 0.5727], ["O", 0.701, 0.1074, 0.7486], ["O", 0.2894, 0.3272, 0.9715], ["O", 0.5747, 0.7101, 0.6858], ["O", 0.8311, 0.1568, 0.6086], ["O", 0.9198, 0.3888, 0.8278], ["O", 0.2552, 0.1224, 0.6142], ["O", 0.7947, 0.2708, 0.4799], ["La", 0.7492, 0.6598, 0.8199], ["O", 0.4488, 0.9844, 0.8541], ["O", 0.889, 0.877, 0.444], ["O", 0.8459, 0.8842, 0.9854], ["La", 0.3486, 0.0866, 0.5554], ["La", 0.2443, 0.6905, 0.5944], ["O", 0.89, 0.1213, 0.9132], ["Si", 0.5393, 0.8729, 0.8642], ["O", 0.2799, 0.9332, 0.792], ["La", 0.7016, 0.2826, 0.5653], ["O", 0.9746, 0.7204, 0.9528], ["O", 0.2553, 0.8182, 0.6464], ["O", 0.8752, 0.3728, 0.99], ["La", 0.0377, 0.8216, 0.6779], ["O", 0.6719, 0.8952, 0.7229], ["La", 0.5321, 0.3648, 0.8639], ["O", 0.6663, 0.0993, 0.5418], ["O", 0.6786, 0.8754, 0.5254], ["O", 0.1457, 0.4499, 0.5652], ["O", 0.7079, 0.9466, 0.6052], ["O", 0.03, 0.7064, 0.6122], ["O", 0.2893, 0.0856, 0.9499], ["O", 0.7529, 0.7003, 0.4795], ["La", 0.8785, 0.2896, 0.6773], ["O", 0.2117, 0.1746, 0.8246], ["O", 0.1812, 0.5512, 0.9595], ["O", 0.9188, 0.5275, 0.5705], ["La", 0.5648, 0.4849, 0.6654], ["Si", 0.8632, 0.4161, 0.8741], ["La", 0.0537, 0.1403, 0.603], ["Si", 0.3432, 0.2233, 0.9428], ["O", 0.0172, 0.4418, 0.4695], ["O", 0.4639, 0.4449, 0.738], ["O", 0.9952, 0.7069, 0.8098], ["O", 0.6213, 0.1554, 0.8227], ["O", 0.1713, 0.001, 0.7234], ["O", 0.0532, 0.1777, 0.6759], ["Si", 0.6945, 0.7565, 0.707], ["Si", 0.0056, 0.8138, 0.8436], ["O", 0.4841, 0.0906, 0.6581], ["O", 0.9592, 0.2989, 0.5528], ["O", 0.77, 0.0565, 0.6751], ["O", 0.8536, 0.1352, 0.8088], ["O", 0.4908, 0.2292, 0.9508], ["Si", 0.204, 0.2672, 0.8632], ["La", 0.2673, 0.1763, 0.6846], ["O", 0.37, 0.4188, 0.445], ["O", 0.6206, 0.1233, 0.4448], ["O", 0.1345, 0.6082, 0.4364], ["O", 0.6189, 0.6659, 0.5468], ["La", 0.4921, 0.0102, 0.7793], ["La", 0.114, 0.8842, 0.508], ["Si", 0.7725, 0.0044, 0.7216], ["O", 0.6492, 0.2872, 0.6456], ["O", 0.7396, 0.6719, 0.7458], ["La", 0.7916, 0.0192, 0.8659], ["O", 0.8776, 0.5607, 0.8813], ["O", 0.6577, 0.1043, 0.9862], ["O", 0.3355, 0.6054, 0.783], ["La", 0.7692, 0.7268, 0.9298], ["O", 0.3318, 0.2497, 0.8925], ["O", 0.1815, 0.7726, 0.7363], ["La", 0.0475, 0.1064, 0.7724], ["Si", 0.5151, 0.2216, 0.6379], ["O", 0.1111, 0.1846, 0.8922], ["O", 0.397, 0.378, 0.8033], ["O", 0.2645, 0.7766, 0.4679], ["La", 0.4491, 0.7874, 0.5036], ["O", 0.9962, 0.6245, 0.7112], ["O", 0.9566, 0.3555, 0.907], ["O", 0.8197, 0.7339, 0.6824], ["O", 0.5786, 0.8095, 0.0074], ["O", 0.3903, 0.9071, 0.7231], ["La", 0.1316, 0.5919, 0.7671], ["O", 0.4646, 0.6551, 0.6138], ["O", 0.5079, 0.6825, 0.9478], ["O", 0.4244, 0.1916, 0.7486], ["La", 0.2366, 0.9737, 0.8613], ["O", 0.2426, 0.3397, 0.7373], ["O", 0.8547, 0.744, 0.5533], ["O", 0.1718, 0.4061, 0.8593], ["O", 0.1252, 0.0717, 0.5377]]}, "definitions": "The barrier for holes is the channel's valence edge less the insulator's, and that for electrons is the insulator's conduction edge less the channel's. By our own rule, the glass's valence edge passes over one filled level for every 20 anions, which in oxides usually puts it 0.2 to 0.7 eV under the highest, and with nitrogen can put it further. Its conduction edge passes over up to as many empty levels that are spread over fewer than ten atoms.", "run_times": ["r²SCAN and HSE06 on the channel's crystal in our DFT code (8 atoms): 40 s on 16 vCPUs (AMD EPYC).", "melt, quench and vibrations of the glass with PET-MAD, 6 runs (99 atoms): 2,179 to 2,580 s each on 4 vCPUs (AMD EPYC).", "r²SCAN relaxation of the glass in our DFT code, 6 runs (99 atoms): 121 to 336 s each on 16 vCPUs (AMD EPYC, Intel Xeon).", "levels of the glass in our DFT code, once with HSE06 and twice with dielectric-dependent PBE0, 6 runs (99 atoms): 197 to 767 s each on 16 vCPUs (AMD EPYC, Intel Xeon).", "melt and quench of the insulator on the channel with PET-MAD, 10 runs (225 atoms): 513 to 2,473 s each on 16 vCPUs (AMD EPYC, Intel Xeon).", "r²SCAN relaxation of the stack in our DFT code, 10 runs (225 atoms): 178 to 400 s each on 16 vCPUs (AMD EPYC, Intel Xeon)."]}